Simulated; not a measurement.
{"formula": "La3AlO6", "space_group": "Cmc2_1", "property": "Pockels effect", "method": {"name": "r²SCAN perturbation theory for χ⁽²⁾, the Raman tensors, the Born charges and the vibrations at Γ, in a clamped cell at 0 K and at low optical frequency", "program": "The DFT code, with our own scripts for combining those by Veithen, Gonze and Ghosez's formula", "known_error": "In our tests on ten bulk crystals with gaps over 1.5 eV in r²SCAN, a main entry was typically 16% from the measured one and 0.6 to 1.3 times it, but three or four times off against films of AlN and GaN, and other entries were rougher."}, "notes": ["r is in Voigt's notation, with x, y and z along a, b and c. Symmetry gives the entries that aren't listed, and all change sign in the inverted crystal.", "Each largest value is over all polarisations of the light and directions of the field. The field's sense, which isn't given, is the one that makes r positive, and its parts' signs follow that.", "A field E changes the refractive index n by −n³rE/2.", "A direction in square brackets is a lattice vector's.", "The remaining notes are on the crystal's structure and ground state.", "The gap in r²SCAN is typically 20 to 30% too narrow, by our tests."], "values": {"largest_r_pm_per_V": 1.73, "largest_n3r_pm_per_V": 13.4, "largest_n3r_over_the_permittivity_along_the_field_pm_per_V": 0.74, "of_the_largest_r": {"light_polarised": "at θ = 52° from z and φ = 0° from x", "field": "at θ = 66° from z and φ = 0° from x", "electrons_part_pm_per_V": 0.31, "ions_part_pm_per_V": 1.42, "clamped_permittivity_along_the_field": 18.4, "vibrations_that_give_most": [{"frequency_cm-1": 350, "part_pm_per_V": -0.78, "kinetic_energy": "94% on O"}, {"frequency_cm-1": 158, "part_pm_per_V": 0.67, "kinetic_energy": "49% on O, 34% on La and 17% on Al"}, {"frequency_cm-1": 297, "part_pm_per_V": 0.67, "kinetic_energy": "97% on O"}]}, "of_the_largest_n3r_over_the_permittivity": {"light_polarised": "along [101]", "field": "at θ = 49° from z and φ = 0° from x", "refractive_index": 1.979, "r_pm_per_V": 1.68, "electrons_part_pm_per_V": 0.31, "ions_part_pm_per_V": 1.38, "clamped_permittivity_along_the_field": 17.6, "vibrations_that_give_most": [{"frequency_cm-1": 350, "part_pm_per_V": -0.59, "kinetic_energy": "94% on O"}, {"frequency_cm-1": 158, "part_pm_per_V": 0.5, "kinetic_energy": "49% on O, 34% on La and 17% on Al"}]}, "r_pm_per_V": {"r51": -1.63, "r13": -1.38, "r23": -1.36, "r33": 0.42, "r42": -0.33}, "electrons_parts_pm_per_V": {"r51": -0.33, "r13": -0.33, "r23": -0.15, "r33": 0.4, "r42": -0.15}, "ions_parts_pm_per_V": {"r51": -1.3, "r13": -1.06, "r23": -1.2, "r33": 0.02, "r42": -0.17}, "refractive_indices_for_light_polarised": {"along a": 1.981, "along b": 1.963, "along c": 1.976}}, "structure": {"cell": {"a": 9.367, "b": 11.782, "c": 5.637}, "sites": [["La", "4a", 0, 0.1062, 0], ["La", "8b", 0.1929, 0.3924, 0.0357], ["Al", "4a", 0, 0.307, 0.5763], ["O", "4a", 0, 0.2875, 0.2642], ["O", "4a", 0, 0.4487, 0.6876], ["O", "8b", 0.147, 0.2418, 0.726], ["O", "8b", 0.159, 0.0107, 0.2715]], "relaxed_in": "r²SCAN", "starting_structure": "a calculated one from the Materials Project"}, "ground_state": {"method": "r²SCAN", "program": "dft", "energy_above_hull_meV_per_atom": 23, "magnetic_order": "none"}, "notes_on_the_results": {"notes": ["The electrons' response keeps r²SCAN's own gap, which is about 4.7 eV on its k-mesh, though a mesh can miss the band edges. The cell is clamped, as above its acoustic resonances, so the part that a piezoelectric strain adds is left out.", "The product n³r is largest for about the same light and field as r."]}, "run_times": {"this_property": ["r²SCAN DFPT Raman tensors and χ⁽²⁾ with their ground state (20 atoms, 12 k-points, 36-point k-mesh for the density and further k-points of its own for the field's response): 75 s on 16 vCPUs (AMD EPYC).", "r²SCAN DFPT Γ-point phonons, permittivity and Born charges with their ground state (20 atoms, 32 k-points, further k-points of its own for the field's response): 48 s on 16 vCPUs (AMD EPYC).", "Together these used 33 vCPU-minutes."]}}